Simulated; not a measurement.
{"formula": "Te2Se", "space_group": "R3m", "property": "second-order optical susceptibility", "method": {"name": "r²SCAN perturbation theory to third order, for the electrons at low frequency with the ions held, on the structure from r²SCAN+rVV10", "program": "The DFT code, with our own scripts for the figures over directions", "known_error": "In our tests on CdTe, ZnGeP₂, GaAs and ZnO, whose gaps in r²SCAN are under 1.5 eV, the largest entries were 1.2, 1.2, 1.35 and 3.2 times those measured with infrared light (ZnO's by Zu et al., arXiv:2304.14532), and a smaller entry was far rougher."}, "notes": ["The response has local fields but no excitons, and keeps r²SCAN's own gap, which is about 0.6 eV on its k-mesh, though a mesh can miss the band edges.", "d is half of χ⁽²⁾, in Voigt's notation with x along a and z along c. Symmetry, and Kleinman's at low frequency, gives the entries that aren't listed, and all change sign in the inverted crystal.", "A powder's d is Kurtz and Perry's root mean square over orientations, which ignores phase matching. The largest d is a size, without its sign.", "If spin–orbit coupling, which this response leaves out, makes the real gap narrower than r²SCAN's is without it, the electrons' response is probably larger, and if it closes or inverts the gap these values don't hold.", "The remaining notes are on the crystal's structure and ground state.", "Without spin–orbit coupling, a narrow gap in r²SCAN+rVV10 of a compound of Sb, Te, Hg or Tl can be too wide as well as too narrow.", "With spin–orbit coupling a gap in r²SCAN+rVV10 is usually too narrow, so it needn't be nearer the real one than the gap without."], "structure": {"cell": {"a": 4.064, "c": 19.471}, "sites": [["Te", "3a", 0, 0, 0], ["Te", "3a", 0, 0, 0.237], ["Se", "3a", 0, 0, 0.4878]], "relaxed_in": "r²SCAN+rVV10", "starting_structure": "a calculated one from the Open Quantum Materials Database"}, "values": {"powder_d_pm_per_V": 153, "largest_d_with_pump_and_harmonic_polarised_alike_pm_per_V": 267, "light_polarised_for_that_d": "along c", "d_pm_per_V": {"d33": 267, "d31": 68.9, "d22": 53.5}, "refractive_indices_for_light_polarised": {"across c": 5.204, "along c": 3.616}, "miller_ratio_pm_per_V": 0.016}, "ground_state": {"method": "r²SCAN+rVV10", "program": "dft", "energy_above_hull_meV_per_atom": 61, "magnetic_order": "none"}, "notes_on_the_results": {"notes": ["Miller's ratio is the powder's d over the cube of the mean linear susceptibility. The run bounds its own numerical error at 0.26 pm/V in an entry of d.", "The remaining notes are on the crystal's structure and ground state.", "The crystal lies 61 meV per atom above another structure of this formula, one from our own calculations in space group C2, whose strongest bonds, judged by their lengths, form chains."]}, "run_times": {"this_property": ["r²SCAN DFPT Raman tensors and χ⁽²⁾ with their ground state (3 atoms, 6×6×6 k-mesh, 13×13×13 k-mesh for the density and further k-points of its own for the field's response): 2.5 min on 16 vCPUs (AMD EPYC)."]}}